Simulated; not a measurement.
{"defect": "Ge in place of Ga", "passivant": "H", "place": "2.5 Å into the amorphous InGaZnO₄ from interface 1, amorphous InGaZnO₄ under amorphous SiO₂", "stack": "amorphous SiO₂ on amorphous InGaZnO₄", "series": ["H beside an impurity on one Ga site of amorphous InGaZnO₄ (at Ga14) in a stack of amorphous SiO₂ on amorphous InGaZnO₄, by the impurity"], "model": "The clean cell has 245 atoms and is 11.0 × 11.0 Å in the plane. It repeats 14 Å of amorphous InGaZnO₄ and 12 Å of amorphous SiO₂, with no vacuum. The periodic stack has 14 Å of amorphous InGaZnO₄ and 12 Å of amorphous SiO₂, with two abrupt interfaces and no hydrogen. Both glasses were melted and quenched together, with walls to keep their cations from mixing, on the learned potential NEP89, and then annealed on the learned potential PET-MAD, while a restraint kept the layers from polarising along the normal. This one was chosen from 8 that r²SCAN relaxed, by their energies, gaps, built-in fields and odd coordinations. r²SCAN aged it by keeping whichever of 644 local disturbances lowered it, and relaxed its atoms and its period at a fixed area. The disorder of so small a cell leaves a built-in field of about 0.6 V/nm in the amorphous SiO₂, in r²SCAN. It is one model of many possible local structures.", "method": "Plane-wave PAW DFT in our DFT code, with waves that fade out about a cutoff of 510 eV and end at 561, the one k-point (¼, ¼, ¼) and 0.01 eV of Gaussian smearing. The meta-GGA r²SCAN and the screened hybrid HSE06 each relaxed all the atoms, at a fixed lattice. The learned potential PET-MAD, which knows no charge, relaxed 48 starts of the bare defect and 90 with the passivant, and proposed their forms. Rough neutral single points, and then the relaxed states' orbitals, suggested which charges could be stable with the Fermi level between about -0.3 and 2.9 eV on HSE06's scale below. No charge past ±4 was tried, nor past ±2 in a cell that differs from the clean one only by an O atom or an added H. r²SCAN relaxed the likeliest forms, and any that were built by rule, with the charge +1 or 0 when bare and +2, +1 or 0 with the passivant. In each charge that the bare defect or the passivated one held, it also relaxed any new form among the lowest two that another learned potential found from those forms and 32 or more distortions. For the bare and the passivated defect that search had two rounds, whose starts and forms are counted together, repeats included. The second had more and other distortions, and handed up to twice as many forms to r²SCAN. HSE06 relaxed the lowest of them, and further starts. Each charge's lowest state was then solved again with a free spin and a search for lower electronic states. A charge counts only if it stays at the defect, and its periodic images are removed by this study's own solution of Komsa and Pasquarello's model for layered dielectrics. The single points are only of the charges that HSE06 holds. So small a cell can't show a shallow level. A layer's band edges are calculated apart, in the same functional on a k-mesh, and lined up by the potential at its inner atoms. They are the bulk material's, and lack a thin layer's confinement, though a monolayer's are those of the lone sheet. A crystal's have r²SCAN's shift from spin–orbit coupling, which nothing else has, and a glass's lie in the tails of its bands. No energy has vibrations or temperature.", "known_errors": "Against 10 measured activation energies of H₂'s reaction with dangling bonds and of the H's loss, with zero-point terms, HSE06 was 0.35 eV off on average (16% of their size). That missed our marks, but beat predicting no change between like cases. The others' mean misses were: HISS 0.36 eV (17%), r²SCAN 0.39 eV (18%). At the Si and Ge of a channel, its barriers counted from H₂ in the gas were on average 0.33 eV too low (21%), and its energies to free an H atom 0.48 eV too high (18%). Some of the measured barriers count from H₂ dissolved in the oxide, which could move that first error by 0.1 eV (6%) either way. Those are all in Si, SiGe, SiC or SiO₂, and no other material's, passivant's or step's energy was checked. r²SCAN's anharmonic X–H stretches were on average 2.6% from 12 measured ones, some of them on free surfaces. That failed our check, as it did no better between like cases than predicting no change. Against 10 measured levels of dangling bonds at Si and SiC under SiO₂, HSE06 was 0.58 eV off on average (28% of the gap). That failed our check, as it did no better between like cases than predicting no change. On Si its +1/0 levels were on average 0.31 eV too low (28%), and its 0/−1 levels 0.13 eV too high (12%). On SiC those of a C adatom over a second-layer C, which may not be the measured centre, were 2.01 eV too high (62%). Against 46 measured levels of main-group defects in bulk crystals, placed in the middle of such stacks' channels, HSE06 gave a value for 43, and was 0.13 eV off on average (7% of the gap). That missed our marks, but beat predicting no change between like cases. Against 24 measured levels of transition metals placed likewise, HSE06 was 0.18 eV off on average (13% of the gap). That passed our check. Against 9 measured levels in insulators, which are less surely assigned, HSE06 gave a value for 7, and was 0.54 eV off on average (8% of the insulator's calculated gap), mostly too low. That missed our marks, but beat predicting no change between like cases. Against 36 measured valence offsets at insulators, HSE06 was 0.73 eV off on average (36% of their size), mostly too low. That missed our marks, but beat predicting no change between like cases. HSE06's isotropic hyperfine couplings were a median of 22% from 9 measured ones. That missed our marks, but beat predicting no change between like cases. This stack's HSE06 barrier for holes from amorphous InGaZnO₄ into amorphous SiO₂, as a mean over its interfaces, is 0.81 eV (51%) under one laboratory's measurement. A 4×4 k-mesh moved r²SCAN's formation energies of seven defects by up to 0.03 eV (about 1%) in a stack on Si that is 12 Å wide, and a Si vacancy's by 0.18 eV (about 5%) in one of 11 Å. The search for forms had one round unless the method says two, and it can miss a lower one, above all in a glass. After one round, a harder search put some charge over 0.1 eV lower in r²SCAN in 18 of 70 random defects, by 0.55 eV on average (19% of those formation energies) and up to 1.3. After two, a third round did so in 8 of 50 others, by 0.47 eV on average (23% of those formation energies) and up to 1.0. A state with fewer than two unpaired electrons had our DFT code's light search for lower electronic states, and its standard one lowered none of 180 such states. In 139 defects, VASP's r²SCAN levels on the same structures differed by 0.02 eV on average (0.8% of the first layer's HSE06 gap). In 73 cases drawn at random, a wider search from another seed found a passivated form over 0.1 eV lower in r²SCAN for 21, by up to 3.44 eV (74% of its binding energy). In 69 cases, VASP's r²SCAN binding energy on the same structures differed by 0.03 eV on average (0.5%).", "notes": ["The lone interstitial: In HSE06's charge +1 it brings the new bonds Zn45–O140 and O225–H246.", "Bare: None of the other charges that were tried gave HSE06 a deep level in that range. This cell can't show a shallow level.", "With the passivant: Other charges were tried only in r²SCAN, which gave none that HSE06 took up. This cell can't show a shallow level."], "conventions": "Edges, levels and orbitals count from each functional's own valence edge of amorphous InGaZnO₄, where that layer comes nearest to the bare defect, though a lone interstitial inside that layer counts from the edge at its own place. A built-in field makes that edge vary with depth, which moves any energy that changes the charge. A binding energy is what it takes to remove the passivant, and a reaction energy is negative where passivation gives energy off. An energy at an edge or at mid-gap has the Fermi level there in amorphous InGaZnO₄, and each defect in its lowest held charge. Atoms keep their numbers in the clean stack, added ones follow those, and z runs across the layers. Each near atom is at its periodic image nearest the defect, so a bond may cross the cell's edge. An IAO charge is an atom's charge in our DFT code's intrinsic atomic orbitals.", "band_edges_eV": {"HSE06": {"amorphous InGaZnO₄": {"valence": 0.0, "conduction": 2.62}, "amorphous SiO₂": {"valence": -0.37, "conduction": 7.1}}, "HISS": {"amorphous InGaZnO₄": {"valence": 0.0, "conduction": 3.55}, "amorphous SiO₂": {"valence": -0.5, "conduction": 8.05}}, "TASK": {"amorphous InGaZnO₄": {"valence": 0.0, "conduction": 2.47}, "amorphous SiO₂": {"valence": -0.57, "conduction": 7.93}}, "r²SCAN": {"amorphous InGaZnO₄": {"valence": 0.0, "conduction": 1.51}, "amorphous SiO₂": {"valence": -0.38, "conduction": 5.98}}}, "binding_energy_eV": {"against a free H atom": {"at the valence edge": {"HSE06": 5.19, "HISS": 5.69, "r²SCAN": 4.32}, "at mid-gap": {"HSE06": 3.88, "HISS": 3.91, "r²SCAN": 3.56}, "at the conduction edge": {"HSE06": 2.57, "HISS": 2.14, "r²SCAN": 2.81}}, "against interstitial H, as found at one place 6.0 Å into the amorphous InGaZnO₄": {"at the valence edge, where HSE06 gives that the charge +1": {"r²SCAN": -0.3}, "at mid-gap, where HSE06 gives that the charge +1": {"r²SCAN": -0.3}, "at the conduction edge, where HSE06 gives that the charge +1": {"r²SCAN": -0.3}}}, "effect on the gap of amorphous InGaZnO₄": {"bare, it has the charge +1 across the gap, as a fixed charge or an ionised donor; with the passivant, it has the charge +2 across the gap, as a fixed charge or an ionised donor": ["HSE06", "HISS", "r²SCAN"]}, "lowest_held_charges_as_the_Fermi_level_rises_through_that_gap": {"bare": {"HSE06": ["+1"], "HISS": ["+1"], "TASK": ["+1"], "r²SCAN": ["+1"]}, "passivated": {"HSE06": ["+2"], "HISS": ["+2"], "r²SCAN": ["+2"]}}, "charge_transition_levels_eV": {"bare": "No deep level was found.", "passivated": "No deep level was found."}, "agreement_of_the_functionals": {"spread_of_the_binding_energy_at_mid-gap": "0.35 eV, or 9% of HSE06's binding energy", "all_give_the_reaction_with_the_elements_one_sign": true, "all_give_one_effect_on_the_gap": true}, "bare_at_mid-gap_in_HSE06": [{"charge": "+1", "net_spin_moment_mu_B": 0, "atoms": [{"atom": "Ge246", "bonds_angstrom": {"O61": 1.721, "O130": 1.738, "O123": 1.755, "O72": 1.817}, "bond_angles_degrees": [104.0, 107.1, 107.9, 108.0, 113.8, 115.5], "iao_charge": 1.57}, {"atom": "Zn54", "bonds_angstrom": {"O62": 1.977, "O205": 2.006, "O224": 2.075, "O108": 2.198}, "bond_angles_degrees": [79.6, 103.3, 107.4, 111.7, 115.0, 137.6], "iao_charge": 1.52, "iao_charge_in_the_clean_stack": 1.52}, {"atom": "O61", "bonds_angstrom": {"Ge246": 1.721, "Ga11": 1.834}, "bond_angles_degrees": [135.8], "iao_charge": -0.84, "iao_charge_in_the_clean_stack": -0.92}], "new_bonds_angstrom": {"Zn54–O108": 2.2, "O61–Ge246": 1.72, "O72–Ge246": 1.82, "O123–Ge246": 1.76, "O130–Ge246": 1.74}, "broken_bonds_angstrom": {"Zn54–O61": 2.94}, "largest_move_of_a_host_atom_angstrom": {"within 5 Å": 0.59, "beyond": 0.18}, "included_correction_for_periodic_images_eV": 0.03}], "passivated_in_HSE06": [{"charge": "+2", "net_spin_moment_mu_B": 0, "atoms": [{"atom": "Ge246", "bonds_angstrom": {"O130": 1.736, "O123": 1.743, "O61": 1.744, "O72": 1.813}, "bond_angles_degrees": [104.7, 108.0, 108.1, 109.3, 109.7, 116.9], "iao_charge": 1.57}, {"atom": "H247", "bonds_angstrom": {"O128": 1.001}, "iao_charge": 0.38}, {"atom": "Zn54", "bonds_angstrom": {"O62": 1.967, "O205": 2.022, "O224": 2.058, "O108": 2.119}, "bond_angles_degrees": [82.1, 104.3, 104.7, 114.8, 117.1, 132.9], "iao_charge": 1.52, "iao_charge_in_the_clean_stack": 1.52}, {"atom": "O61", "bonds_angstrom": {"Ge246": 1.744, "Ga11": 1.868}, "bond_angles_degrees": [134.6], "iao_charge": -0.83, "iao_charge_in_the_clean_stack": -0.92}], "new_bonds_angstrom": {"Zn54–O108": 2.12, "O61–Ge246": 1.74, "O72–Ge246": 1.81, "O123–Ge246": 1.74, "O128–H247": 1.0, "O130–Ge246": 1.74}, "broken_bonds_angstrom": {"Zn54–O61": 3.09}, "largest_move_of_a_host_atom_angstrom": {"within 5 Å": 0.69, "beyond": 0.27}, "included_correction_for_periodic_images_eV": 0.12, "near_atoms_angstrom": {"O61": [-0.85, -0.41, 0.01], "Ge246": [0.62, -1.11, 0.62], "H247": [-0.62, 1.11, -0.62], "O130": [1.68, 0.2, 1.08], "O128": [-0.49, 2.03, -0.99], "O72": [1.5, -1.95, -0.73], "Ga11": [-2.58, -0.18, 0.69], "O123": [0.26, -2.29, 1.85], "In37": [0.97, 2.96, 0.29], "O214": [1.79, 1.21, -2.44], "Zn56": [1.17, 0.99, 2.9], "O205": [-2.98, 0.73, -1.2], "O65": [-2.66, 1.58, 1.37], "Ga16": [0.11, 1.87, -2.86], "Ga5": [0.48, -2.8, -2.11], "Zn54": [-2.2, -0.27, -2.77], "O224": [-1.01, -1.94, -2.92], "O203": [-0.83, -3.53, -0.73], "In32": [-2.81, 2.74, -1.07], "O62": [1.11, -3.8], "O108": [-4.24, -0.48, -3.28]}}], "hydrogen's_vibrations_in_r²SCAN": {"charge": "+2", "stretches_with_only_that_bond's_atoms_moving_per_cm": [{"bond": "O128–H247", "length_angstrom": 1.009, "with_H": {"harmonic": 2879, "anharmonic_fundamental": 2384}, "with_D": {"harmonic": 2096, "anharmonic_fundamental": 1848}}], "harmonic_modes_of_its_H_with_all_other_atoms_held_per_cm": [1114, 1157, 2790], "their_zero_point_energy_eV": {"H": 0.314, "D": 0.222}}, "higher_forms_with_the_passivant": {"charge +2": {"HSE06": [{"eV_higher": 0.05, "net_spin_moment_mu_B": 0, "new_bonds_angstrom": {"In28–O212": 2.21, "Zn53–O223": 2.03, "Zn54–O108": 2.22, "O61–Ge246": 1.72, "O72–Ge246": 1.81, "O83–H247": 0.99, "O123–Ge246": 1.75, "O130–Ge246": 1.74}, "broken_bonds_angstrom": {"In27–O221": 2.82, "In28–O223": 3.11, "Zn53–O83": 2.97, "Zn54–O61": 2.93}}], "r²SCAN": [{"eV_higher": 0.09, "net_spin_moment_mu_B": 0, "new_bonds_angstrom": {"In28–O212": 2.23, "Zn53–O223": 2.06, "Zn54–O108": 2.21, "O61–Ge246": 1.73, "O72–Ge246": 1.82, "O83–H247": 0.99, "O123–Ge246": 1.76, "O130–Ge246": 1.75}, "broken_bonds_angstrom": {"In27–O221": 2.8, "In28–O223": 3.05, "Zn53–O83": 2.9, "Zn54–O61": 2.9}}, {"eV_higher": 0.21, "net_spin_moment_mu_B": 0, "new_bonds_angstrom": {"Zn54–O108": 2.1, "O61–Ge246": 1.81, "O61–H247": 1.07, "O72–Ge246": 1.8, "O123–Ge246": 1.73, "O130–Ge246": 1.73}, "broken_bonds_angstrom": {"Zn54–O61": 3.14}}, {"eV_higher": 0.33, "net_spin_moment_mu_B": 0, "new_bonds_angstrom": {"In28–O212": 2.31, "Zn54–O108": 2.17, "O61–Ge246": 1.7, "O72–Ge246": 1.78, "O123–Ge246": 1.81, "O123–H247": 1.0, "O130–Ge246": 1.74}, "broken_bonds_angstrom": {"In28–O223": 2.9, "In30–O123": 3.26, "Zn54–O61": 2.92}}, {"eV_higher": 0.77, "net_spin_moment_mu_B": 0, "new_bonds_angstrom": {"Zn54–O108": 2.17, "O61–Ge246": 1.71, "O72–Ge246": 1.8, "O123–Ge246": 1.73, "O130–Ge246": 1.84, "O130–H247": 0.99}, "broken_bonds_angstrom": {"Zn54–O61": 2.87, "Zn56–O130": 2.73}}, {"eV_higher": 1.0, "net_spin_moment_mu_B": 0, "new_bonds_angstrom": {"Zn49–O61": 2.17, "Zn54–O108": 2.17, "O61–Ge246": 1.74, "O72–Ge246": 1.79, "O123–Ge246": 1.73, "O130–Ge246": 1.8, "O130–H247": 0.99}, "broken_bonds_angstrom": {"In36–O130": 3.34, "Zn54–O61": 2.77}}]}}, "charges_tried_and_not_held_with_the_passivant": {"r²SCAN": {"+1": "an electron lay in the stack's own empty states, wholly or in part"}}, "run_times": ["r²SCAN relaxation in our DFT code, 60 runs (245 to 246 atoms): 71 to 852 s each on 16 vCPUs (AMD EPYC, AMD EPYC 9R45, Intel Xeon).", "search of the defect's forms with the learned potential PET-MAD, 6 runs (245 to 246 atoms): 222 to 655 s each on 16 vCPUs (AMD EPYC, Intel Xeon).", "r²SCAN single point with a search for lower states in our DFT code, 7 runs (245 to 246 atoms): 120 to 251 s each on 16 vCPUs (AMD EPYC, Intel Xeon).", "r²SCAN rough single points on the proposed forms in our DFT code, 12 runs (245 to 246 atoms): 73 to 305 s each on 16 vCPUs (AMD EPYC, AMD EPYC 9755, Intel Xeon, Intel Xeon 6975P-C, Intel Xeon Platinum 8375C).", "relaxations with a learned potential, and not DFT, 10 runs (245 to 246 atoms): 7 to 17 s each on one shared H100.", "HSE06 relaxation in our DFT code, 6 runs (245 to 246 atoms): 16 to 69 s each on one H200.", "HSE06 single point with a search for lower states in our DFT code, 2 runs (245 to 246 atoms): 36 to 39 s each on one H200.", "HSE06 relaxation in our DFT code, 4 runs (245 to 246 atoms): 490 to 1,663 s each on 16 vCPUs (AMD EPYC, Intel Xeon).", "HSE06 single point with a search for lower states in our DFT code, 2 runs (245 to 246 atoms): 995 to 1,003 s each on 32 vCPUs (Intel Xeon).", "HISS single point with a search for lower states in our DFT code, 2 runs (245 to 246 atoms): 737 to 772 s each on 32 vCPUs (AMD EPYC).", "HISS single point with a search for lower states in our DFT code (245 atoms): 61 s on one H200.", "TASK single point with a search for lower states in our DFT code, 2 runs (245 atoms): 119 to 663 s each on 16 vCPUs (AMD EPYC, Intel Xeon).", "r²SCAN displacements of hydrogen in our DFT code (246 atoms): 437 s on 16 vCPUs (AMD EPYC).", "HSE06 relaxation in our DFT code (246 atoms): 61 s on one H100.", "HSE06 single point with a search for lower states in our DFT code (246 atoms): 37 s on one H100."]}